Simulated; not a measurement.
{"formula": "Ba3SrO4", "space_group": "Cmmm", "property": "point defect", "of": {"defect": "Li on Sr's site"}, "method": {"name": "r²SCAN supercell at one k-point, searched from several starting structures in PBEsol, relaxed in VASP, given its energies by single points in our DFT code, corrected for its size, and set against HSE06's band edges", "program": "VASP 6.6.1 for the supercells' structures, with our DFT code for their energies, our DFT code for the band edges and the permittivity, and pydefect 0.10.1 for the correction", "known_error": "Twenty-four acceptors' levels were 0.26 eV from measured ones on average, and mostly too deep; formation energies were 0.5 eV off for Schottky and Frenkel pairs, nearly all in halides, and a like calculation of neutral oxygen vacancies was 0.8 eV off. All those tests but the oxygen vacancies' had VASP's energies for the supercells, and not our DFT code's. The cells weren't relaxed again in our DFT code, which would usually change the energies only slightly."}, "notes": ["Charges from +1 to −1 were calculated, in a supercell of 48 atoms whose images lie 10.2 Å apart. There, at one mean-value k-point, away from Γ, VASP relaxed ten defect structures with PBEsol, and then, with r²SCAN, the best at each charge that the defect held. A relaxation stops, often at its first step in the second functional, once it is predicted to gain under 4 meV more in the first or 8 meV in the second, and that gain is counted. One that runs out of steps may have up to 50 meV left. The size correction (after Kumagai and Oba) uses a static permittivity of 49 to 64 by axis.", "This Li has no valence electron left to give once the defect's charge is −1, so at +1 the further holes are on the host's atoms. Only the nearest neighbours are listed, so longer bonds may be left out. HSE06 often makes so wide a gap too narrow, by a few tenths of an eV or, in the widest, by over 2 eV, so levels may lie further from one edge or both than is given, and one just inside the true gap may be missed. The edges' error also passes into the formation energies of charged states, and of those with a shallow or localised carrier.", "The remaining notes are on the crystal's structure and ground state.", "The gap in r²SCAN is typically 20 to 30% too narrow, by our tests."], "structure": {"cell": {"a": 7.719, "b": 10.903, "c": 3.853}, "sites": [["Ba", "2a", 0, 0, 0], ["Ba", "4f", 0.25, 0.25, 0.5], ["Sr", "2b", 0.5, 0, 0], ["O", "4h", 0.2595, 0, 0.5], ["O", "4i", 0, 0.2559, 0]], "relaxed_in": "r²SCAN", "starting_structure": "a calculated one from the Alexandria database"}, "values": {"host_band_gap_eV": 3.4, "stable_charges": null, "transition_levels": [{"charges": "+1/-1", "above_valence_band_eV": null, "below_conduction_band_eV": null}], "formation_energy_with_fermi_level_at_valence_band_top_eV": {"+1": null, "-1": 2.14}, "formation_energy_with_fermi_level_in_mid_gap_eV": 0.45, "growth_for_these_energies": {"favours_the_defect": "most", "chemical_potentials_from_elements_at_0_K_eV": {"Li": -2.42, "Sr": -4.85}, "in_equilibrium_with": ["the phases into which the crystal would decompose, in its place", "O₂ gas at 1000 K and 1 bar", "solid SrO from the Materials Project", "solid Li₂O from the Materials Project"]}}, "ground_state": {"method": "r²SCAN", "program": "our DFT code", "energy_above_hull_meV_per_atom": 24, "magnetic_order": "none"}, "notes_on_the_results": {"notes": ["Aligned by the mean electrostatic potential, HSE06's valence-band top lies 0.73 eV below r²SCAN's, and its conduction-band bottom 0.31 eV above r²SCAN's, whose gap is 2.36 eV with the supercell's settings. Unless it is said below, a deep level stays put while those edges move, so its depth changes by that edge's shift.", "The formation energies and levels are from single points in our DFT code with r²SCAN, at the same k-point, on the structures that VASP relaxed: the perfect cell's and the defect's at charges of +1, 0 and −1, and also as the trapped hole distorts it. The elements' energies are our DFT code's too, as the chemical potentials are. The structures, the spins, the orbitals that decide which states count and the relaxation that follows a capture are VASP's. So are r²SCAN's own gap and band edges above.", "At a charge of −1, it has 3 O at 2.00 to 2.58 Å, where Sr had 6 O at 2.67 Å (of which 3 O are now 3.44 to 3.69 Å away), and lies 0.9 Å off the site. At a charge of +1, it has 3 O at 1.94 to 2.24 Å, where Sr had 6 O at 2.67 Å (of which 3 O are now 3.00 to 3.71 Å away), and lies 0.9 Å off the site, and one O atom has moved 2.9 Å off its site, and two O have formed a bond of 1.49 Å.", "These energies put the crystal 24 meV per atom above its competing phases of other formulas, which is within the functional's error, so it is taken as level with them, which narrows the chemical potentials' range or fixes them.", "The following capture's numbers are only for information, and aren't settled, since one of its two states is never stable. At a charge of 0 the defect can capture an electron from the conduction-band bottom, which frees 3.02 eV. The atoms then move, and give 0.69 eV to phonons, so the emission peaks at 2.33 eV. Of that relaxation, 0.40 eV is the correction for the cell's size, mostly for the ions' polarisation beyond it. The motion and its forces are only those within the cell. By the forces that set off that motion, the phonons' mean energy is 40 meV, and so the Huang–Rhys factor is 17. That makes the band 0.39 eV wide at half its height in the cold, and 0.49 eV at 300 K. The two states' parabolas cross 2.0 eV up, which is the classical barrier to capture without light. Any error in HSE06's gap passes into these energies. For the capture's relaxation, the trapped hole's structure was relaxed again, with a looser limit on the hole's spread, until its atoms came to rest. It then has 85% of its orbital on its two leading atoms, and is bound as deeply. Its level and structure as given here, and the energy that is freed, are from before that last step. This capture is at the level (0/−1), 0.38 eV above the valence-band top and 3.02 eV below the conduction-band bottom. That isn't among the levels above, since the state at a charge of 0 misses being stable by 0.01 eV where it comes nearest. In that state the hole traps itself. 72% of its orbital is on one O, with 12% on another O, 5.4 Å away. The first O's bond to Li, of 2.00 Å, lengthens by 0.11 Å, and its 5 bonds to Ba, of 2.69 to 2.87 Å, lengthen by between 0.06 and 0.24 Å. The O moves 0.19 Å relative to those neighbours. Stiff modes rule the phonons' mean energy, so the Huang–Rhys factor is a lower bound. In our tests in GaN, this method's emission peaks were 0.15 to 0.9 eV too low.", "With the Fermi level at the valence-band top, the formation energy is 1.77 eV at a charge of 0. By these runs that charge is never stable.", "O₂ is taken as no richer than at 1000 K and 1 bar, and all else is at 0 K. With the Fermi level less than 1.25 eV below the conduction-band bottom its energy is below zero, so it would form until it had pushed the Fermi level back.", "With two or more holes, this defect may have a lower structure than the search found, since two O atoms can then bond, and not every pair was tried. So the values that this is likeliest to change aren't given, and the others are for the structures that were found."]}, "run_times": {"this_property": ["Our DFT code, r²SCAN single point (8 atoms, 54 k-points): 5 s on 4 vCPUs (AMD EPYC).", "Our DFT code, HSE06 single point with band energies (8 atoms, 54 k-points, bands at 1 k-point): 27 s on 16 vCPUs (AMD EPYC).", "Our DFT code, r²SCAN single point with band energies (8 atoms, 128 k-points, bands at 4 k-points): 7 s on 4 vCPUs (AMD EPYC).", "Our DFT code, r²SCAN DFPT Γ-point phonons, permittivity and Born charges with their ground state (8 atoms, 96 k-points, further k-points of its own for the field's response): 20 s on 16 vCPUs (AMD EPYC).", "pydefect, finite-size charge corrections, 19 runs: 2 to 4 s each on 4 vCPUs, summing to 47 s.", "Our DFT code, r²SCAN single point, 5 runs (48 atoms, 1 k-point): from 28 s to 51 s (spin-polarised) on 4 vCPUs (Intel Xeon), summing to 2.8 min.", "Our DFT code, r²SCAN single point with band energies (8 atoms, 128 k-points, bands at 16 k-points): 9 s on 4 vCPUs (Intel Xeon).", "Its runs, timed or not, include those on the perfect crystal, and any on an element, but not those behind its hull of competing phases."]}}